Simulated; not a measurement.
{"material": "amorphous SiO₂/largely crystalline HfO₂ with an oxide layer of 75% Sr and 25% La", "family": "dipole layers between amorphous silica and largely crystalline hafnia", "design": {"dopant": "La", "codopant": "Sr", "share": 75}, "added_cations_1e14_per_cm2": {"La": 1.81, "Sr": 5.44}, "method": "Learned potentials made this structure. NEP89 quenched the two films, and PET-MAD relaxed them, and then, with every mass set to 25 u, melted the middle of the stack at 5000 K, held it at 3200 K for 4.5 ps, cooled it to 1400 K in 9 ps and then to 100 K, and relaxed it. r²SCAN at 500 eV (PAW, Γ point, dipole correction) then relaxed it for up to 12 steps, towards 0.12 eV/Å. Atoms tagged 0 stayed where the potentials put them, and those tagged 2 moved as one body. The undoped stacks' and crystalline oxides' values were calculated beforehand in the DFT code, with the same PAW files. A threshold shift is the vacuum step of a blank, which is the same stack with a layer of HfO₂, less this stack's.", "check_against_measurements": "This method missed its check: for six elements, differences between mean shifts were 0.32 V off, where 0.25 was allowed and predicting no change gives 0.44. That supports a large change's direction, and not its size. The other quantities are unchecked. Measured with Sr alone, in other stacks: the most negative of five caps of unknown dose (Kirsch et al., Applied Physics Letters, 2008), whose shifts were 0.25 to 0.6 V in size (Sivasubramani et al., VLSI Symposium 2007).", "limits": "There is no silicon channel, gate metal or fixed charge, and the layer was put at the interface by hand. The potentials have no explicit long-range electrostatics. PET-MAD's energies favour large dipoles more than r²SCAN's do, so it probably exaggerates differences between layers. The slab's free faces can set its gap. The melt's height is fixed by an assumed volume for each oxide, which the added thickness mostly repeats.", "note": "This is one small glass. Its step scatters from glass to glass by 0.6 to 1.2 V, depending on the layer, so only the mean of many is a prediction. A state's shares are as the DFT code divides it among the atoms, and another division would give other shares.", "zero_of_the_shifts": "The blank only adds HfO₂ to HfO₂, which should shift nothing, yet its vacuum step lies 0.26 ± 0.05 V from that of the stack with no layer, for an unknown cause. So the zero of these shifts is unsure by about that much, and those from the blank were mostly more negative than the measured ones.", "threshold_shift_of_all_cells_V": {"mean": -1.017, "standard_error": 0.077, "cells": 128, "mean_from_the_stack_with_no_layer": -0.752}, "r2SCAN": {"vacuum_step_hafnia_less_silica_eV": 0.235, "slab_gap_eV": 3.34, "highest_filled_state_shares": {"O": 0.95, "Si": 0.0, "Hf": 0.02, "Sr": 0.01, "La": 0.01}, "lowest_empty_state_shares": {"O": 0.26, "Si": 0.04, "Hf": 0.0, "Sr": 0.02, "La": 0.68}, "threshold_shift_V": -2.012, "largest_force_left_eV_per_angstrom": 0.098, "dopants": {"La": {"effective_coordination_number": 3.93, "oxygen_bond_angstrom": 2.367, "share_of_its_oxygens_on_Si": 0.56, "share_of_its_oxygens_on_Hf": 0.44}, "Sr": {"effective_coordination_number": 4.99, "oxygen_bond_angstrom": 2.529, "share_of_its_oxygens_on_Si": 0.46, "share_of_its_oxygens_on_Hf": 0.69}}, "Si_O_Si_bridges": 40, "oxygens_on_one_Si": 16, "O_O_bonds": 0}, "structure_from_the_learned_potentials": {"cell_angstrom": [10.5, 10.5, 30.0], "elements": "O O Si O Si Si Si O O O O Si O O O O O O O Si O Si O Si O Si Si O O Si O Si O O O O O Si O O Si O Si Si O O Si O O O O Si Si O O O Si O Si O O O O O O O O Si O Si Si O O O O O Hf O O Hf Hf Hf O O Hf O O O O O Hf O O Hf Hf Hf Hf O O O O O Hf O Hf O O O Hf O O O O O O O Hf Hf Hf Hf Hf O Hf Hf O O O O O O Hf O O Hf O O O Hf O O Hf O O O Sr O O O Sr La O O O Sr O Sr O Sr La O Sr", "tags": "10101110010010010110101010010010010000111011101000000100111001110110001011212111111121122221121212111121122121122222111111212111111121111221111111111111111111111", "positions_angstrom": [[3.942, 1.425, 10.112], [4.858, 1.587, 7.786], [4.982, 6.888, 9.628], [4.294, 5.002, 6.865], [0.966, 1.306, 15.358], [1.213, 3.524, 11.471], [1.714, 6.316, 14.28], [9.667, 4.363, 6.269], [8.791, 8.791, 8.412], [0.377, 4.576, 10.686], [9.619, 6.216, 7.932], [8.195, 3.984, 6.89], [4.09, 6.104, 10.679], [8.882, 0.385, 5.318], [7.023, 5.058, 6.534], [2.92, 3.982, 11.649], [2.601, 3.229, 6.053], [4.984, 5.386, 12.96], [7.084, 2.932, 11.464], [2.325, 1.642, 6.154], [8.861, 7.438, 15.461], [7.65, 1.052, 6.164], [2.455, 5.143, 15.095], [9.894, 7.629, 8.669], [5.54, 6.793, 15.171], [5.708, 5.776, 7.122], [1.197, 8.036, 6.393], [9.765, 7.858, 12.929], [0.794, 8.129, 7.99], [0.125, 5.529, 6.839], [5.941, 7.998, 10.254], [8.999, 10.402, 8.418], [2.305, 1.253, 7.757], [4.627, 5.1, 17.341], [0.942, 1.291, 5.411], [7.701, 0.554, 7.716], [5.988, 5.991, 8.709], [3.509, 1.893, 8.664], [5.716, 10.289, 11.572], [10.49, 9.854, 11.418], [3.596, 5.435, 12.045], [0.524, 9.231, 5.54], [6.332, 8.832, 11.595], [5.988, 6.558, 13.68], [1.028, 3.39, 13.057], [8.339, 3.732, 8.487], [9.116, 6.852, 14.042], [3.242, 3.494, 8.673], [4.696, 9.592, 7.23], [5.389, 7.23, 6.46], [7.774, 2.646, 6.111], [4.857, 0.524, 6.529], [4.173, 8.086, 7.138], [7.952, 8.933, 11.484], [3.883, 7.493, 8.631], [3.593, 0.827, 5.545], [7.747, 2.38, 12.858], [1.92, 7.734, 14.984], [9.515, 8.553, 11.521], [1.544, 5.079, 7.499], [6.196, 0.616, 5.63], [8.593, 3.578, 13.532], [0.75, 1.946, 10.974], [9.853, 7.479, 10.3], [0.556, 6.672, 5.772], [9.055, 0.691, 9.833], [0.039, 5.847, 14.088], [10.387, 0.167, 5.898], [2.803, 8.039, 6.277], [2.924, 4.26, 7.268], [10.011, 0.917, 11.197], [10.269, 0.291, 7.508], [5.122, 2.67, 21.297], [8.552, 0.8, 21.915], [6.134, 4.411, 22.858], [2.521, 2.582, 18.126], [1.859, 6.158, 23.835], [7.99, 4.336, 18.333], [3.223, 4.349, 20.087], [1.813, 5.909, 19.933], [2.994, 4.138, 16.833], [3.319, 0.77, 17.319], [5.723, 7.968, 12.835], [8.545, 8.029, 21.876], [9.544, 0.909, 23.613], [10.038, 2.755, 18.999], [0.666, 0.977, 20.452], [6.132, 0.911, 22.866], [8.33, 2.659, 23.96], [3.189, 7.909, 23.797], [7.022, 6.164, 22.24], [2.106, 5.707, 17.963], [2.711, 7.796, 20.154], [1.859, 9.655, 23.839], [4.07, 7.886, 21.931], [7.023, 2.66, 22.241], [1.742, 2.646, 20.024], [8.328, 6.153, 23.956], [7.757, 2.553, 20.324], [7.713, 6.202, 20.281], [10.258, 6.382, 19.592], [0.676, 4.301, 20.577], [9.546, 4.409, 23.6], [7.054, 10.138, 16.19], [8.849, 2.784, 17.272], [3.185, 0.907, 23.786], [0.108, 2.651, 22.897], [10.43, 9.276, 19.555], [7.023, 9.661, 22.244], [8.529, 4.417, 21.886], [2.612, 6.099, 21.986], [8.328, 9.655, 23.966], [0.107, 6.157, 22.9], [0.106, 9.655, 22.908], [6.132, 7.911, 22.867], [0.819, 4.404, 24.673], [4.11, 4.423, 21.958], [4.12, 0.909, 21.92], [5.96, 1.212, 15.706], [9.15, 4.579, 19.947], [10.265, 3.715, 14.589], [7.006, 2.626, 16.598], [9.544, 7.909, 23.609], [8.948, 7.922, 19.84], [3.187, 4.411, 23.785], [3.179, 0.926, 20.032], [4.213, 2.577, 16.09], [2.6, 9.67, 21.951], [9.844, 1.711, 15.401], [5.067, 6.172, 21.385], [6.695, 9.744, 18.153], [5.052, 9.63, 21.375], [0.819, 0.909, 24.682], [9.173, 0.987, 19.95], [8.214, 8.262, 18.05], [9.662, 4.327, 16.317], [8.554, 0.748, 18.069], [1.858, 2.656, 23.833], [0.818, 7.904, 24.68], [7.579, 9.773, 20.14], [1.895, 9.735, 19.958], [5.525, 8.192, 17.988], [2.8, 9.525, 18.16], [2.636, 2.634, 21.968], [7.146, 6.307, 17.006], [7.652, 6.261, 13.422], [5.31, 0.795, 17.919], [8.923, 1.3, 12.331], [3.097, 9.366, 13.702], [6.254, 1.377, 10.04], [1.309, 0.382, 16.617], [1.545, 2.835, 15.546], [1.586, 0.698, 14.0], [9.583, 9.518, 16.487], [4.129, 0.075, 15.525], [3.283, 2.571, 13.781], [2.473, 6.378, 12.79], [5.702, 3.23, 18.744], [3.69, 7.409, 17.073], [6.61, 1.725, 13.822], [8.577, 4.85, 10.455]]}, "structure_after_r2SCAN": {"cell_angstrom": [10.5, 10.5, 30.0], "elements": "O O Si O Si Si Si O O O O Si O O O O O O O Si O Si O Si O Si Si O O Si O Si O O O O O Si O O Si O Si Si O O Si O O O O Si Si O O O Si O Si O O O O O O O O Si O Si Si O O O O O Hf O O Hf Hf Hf O O Hf O O O O O Hf O O Hf Hf Hf Hf O O O O O Hf O Hf O O O Hf O O O O O O O Hf Hf Hf Hf Hf O Hf Hf O O O O O O Hf O O Hf O O O Hf O O Hf O O O Sr O O O Sr La O O O Sr O Sr O Sr La O Sr", "tags": "10101110010010010110101010010010010000111011101000000100111001110110001011212111111121122221121212111121122121122222111111212111111121111221111111111111111111111", "positions_angstrom": [[3.938, 1.369, 10.098], [4.858, 1.587, 7.786], [4.956, 6.833, 9.648], [4.294, 5.002, 6.865], [1.363, 0.778, 15.413], [1.381, 3.217, 11.562], [1.937, 5.819, 14.422], [9.667, 4.363, 6.269], [8.791, 8.791, 8.412], [0.491, 4.3, 10.879], [9.619, 6.216, 7.932], [8.195, 3.984, 6.89], [4.068, 5.998, 10.674], [8.882, 0.385, 5.318], [7.023, 5.058, 6.534], [3.076, 3.727, 11.644], [2.601, 3.229, 6.053], [5.253, 5.059, 12.762], [7.215, 2.573, 11.632], [2.325, 1.642, 6.154], [9.054, 6.847, 15.388], [7.65, 1.052, 6.164], [2.731, 4.642, 15.186], [9.894, 7.629, 8.669], [5.906, 6.147, 15.128], [5.708, 5.776, 7.122], [1.197, 8.036, 6.393], [10.003, 7.462, 12.894], [0.794, 8.129, 7.99], [0.125, 5.529, 6.839], [5.921, 7.908, 10.334], [8.999, 10.402, 8.418], [2.305, 1.253, 7.757], [5.017, 4.351, 17.306], [0.942, 1.291, 5.411], [7.701, 0.554, 7.716], [5.988, 5.991, 8.709], [3.509, 1.893, 8.664], [5.816, 10.054, 11.75], [10.577, 9.599, 11.407], [3.768, 5.171, 12.028], [0.524, 9.231, 5.54], [6.442, 8.59, 11.721], [6.279, 6.123, 13.609], [1.295, 2.927, 13.131], [8.339, 3.732, 8.487], [9.376, 6.365, 13.949], [3.242, 3.494, 8.673], [4.696, 9.592, 7.23], [5.389, 7.23, 6.46], [7.774, 2.646, 6.111], [4.857, 0.524, 6.529], [4.173, 8.086, 7.138], [8.061, 8.66, 11.603], [3.883, 7.493, 8.631], [3.593, 0.827, 5.545], [7.917, 1.985, 13.01], [2.023, 7.213, 15.195], [9.63, 8.291, 11.579], [1.544, 5.079, 7.499], [6.196, 0.616, 5.63], [8.761, 3.148, 13.75], [0.881, 1.679, 10.962], [9.891, 7.333, 10.264], [0.556, 6.672, 5.772], [9.11, 0.573, 9.88], [0.288, 5.352, 14.081], [10.387, 0.167, 5.898], [2.803, 8.039, 6.277], [2.924, 4.26, 7.268], [10.137, 0.669, 11.22], [10.269, 0.291, 7.508], [5.564, 1.83, 21.379], [9.013, -0.045, 21.978], [6.586, 3.569, 22.93], [2.969, 1.868, 18.208], [2.311, 5.315, 23.907], [8.358, 3.55, 18.453], [3.676, 3.54, 20.176], [2.244, 5.103, 20.046], [3.341, 3.423, 16.892], [3.71, 0.002, 17.474], [5.934, 7.619, 12.925], [8.996, 7.209, 21.945], [9.996, 0.066, 23.685], [10.43, 1.976, 19.053], [1.102, 0.184, 20.498], [6.584, 0.068, 22.938], [8.782, 1.816, 24.032], [3.64, 7.067, 23.869], [7.474, 5.321, 22.312], [2.517, 4.927, 18.074], [3.171, 6.979, 20.198], [2.311, 8.812, 23.911], [4.532, 7.048, 22.012], [7.474, 1.818, 22.313], [2.204, 1.847, 20.118], [8.78, 5.311, 24.028], [8.164, 1.691, 20.39], [8.156, 5.394, 20.366], [10.7, 5.582, 19.695], [1.116, 3.476, 20.668], [9.998, 3.567, 23.672], [7.459, 9.446, 16.213], [9.21, 2.041, 17.364], [3.636, 0.064, 23.858], [0.559, 1.809, 22.969], [10.839, 8.466, 19.666], [7.474, 8.818, 22.316], [8.977, 3.57, 21.951], [3.072, 5.278, 22.063], [8.78, 8.812, 24.038], [0.558, 5.314, 22.972], [0.558, 8.812, 22.98], [6.584, 7.068, 22.939], [1.271, 3.562, 24.745], [4.57, 3.585, 22.049], [4.576, 0.066, 21.997], [6.281, 0.49, 15.801], [9.596, 3.79, 20.024], [10.522, 3.185, 14.699], [7.363, 1.863, 16.715], [9.996, 7.067, 23.681], [9.348, 7.119, 19.889], [3.638, 3.568, 23.857], [3.617, 0.093, 20.056], [4.5, 1.789, 16.073], [3.056, 8.839, 22.022], [10.227, 1.142, 15.42], [5.524, 5.332, 21.455], [7.156, 8.991, 18.161], [5.506, 8.792, 21.449], [1.271, 0.067, 24.754], [9.603, 0.17, 20.006], [8.656, 7.468, 18.072], [9.94, 3.707, 16.44], [9.0, -0.042, 18.102], [2.31, 1.814, 23.905], [1.27, 7.061, 24.752], [8.014, 8.952, 20.179], [2.298, 8.915, 20.058], [5.96, 7.448, 18.008], [3.07, 8.743, 18.2], [3.094, 1.786, 22.04], [7.536, 5.517, 16.974], [7.924, 5.844, 13.2], [5.73, 0.05, 18.002], [9.122, 0.992, 12.419], [3.366, 8.77, 13.937], [6.22, 1.158, 10.188], [1.709, -0.187, 16.637], [1.867, 2.33, 15.616], [2.036, 0.241, 14.046], [10.084, 8.741, 16.546], [4.531, -0.802, 15.76], [3.596, 2.158, 13.766], [2.736, 6.042, 12.957], [6.077, 2.496, 18.854], [4.065, 6.685, 17.205], [6.83, 1.219, 13.93], [8.711, 4.562, 10.607]]}, "run_times": ["melt and quench of 2 cells with the learned potential PET-MAD, 64 runs (161 atoms): 2,054 to 5,359 s each on 4 vCPUs (AMD EPYC, Intel Xeon).", "r²SCAN relaxation, 128 runs (161 atoms): 134 to 1,491 s each on 16 vCPUs (AMD EPYC, Intel Xeon).", "HSE06 single point, 4 runs (161 atoms): 350 to 534 s each on 16 vCPUs (AMD EPYC)."]}